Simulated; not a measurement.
{"formula": "Sr2BiMgO6", "space_group": "P2_1/c", "property": "plasma frequency and Fermi velocity", "method": {"name": "r²SCAN", "program": "The DFT code and BoltzTraP2 26.3.1", "known_error": "In our tests on 28 metals, its plasma frequencies missed the measured ones by 13% in the median and were mostly too high, most of all in the magnets Fe and FeSn, at 1.7 and 2.6 times the measured."}, "notes": ["BoltzTraP2 interpolated the bands from 4370 irreducible k-points. The sums over the Fermi surface are at 300 K, without spin–orbit coupling. The plasma frequency is Drude's, unscreened. All electrons are taken to have one mean free path λ, which isn't calculated. Correlations that make electrons heavier are left out.", "These are the figures of the magnetic order that is given, and can change much with that order.", "The remaining notes are on the crystal's structure and ground state.", "r²SCAN can give a metal moments that are too large, or that the real one lacks, and can choose the wrong order."], "caution": "The crystal's structure or ground state is in some doubt; see the notes after the results.", "structure": {"cell": {"a": 5.796, "b": 5.759, "c": 9.958, "beta": 125.2}, "sites": [["Sr", "4e", 0.2577, 0.0274, 0.7516], ["Bi", "2a", 0, 0, 0], ["Mg", "2d", 0.5, 0, 0.5], ["O", "4e", 0.1811, 0.0142, 0.2511], ["O", "4e", 0.2578, 0.7201, 0.0372], ["O", "4e", 0.3157, 0.2217, 0.036]], "relaxed_in": "r²SCAN", "starting_structure": "a calculated one from the Alexandria database"}, "values": {"plasma_frequency_eV": 1.1, "rms_fermi_velocity_1e5_m_per_s": 1.01, "resistivity_times_mean_free_path_1e-16_ohm_m2": 46.4, "lowest_plasma_frequency_eV": 0.81, "highest_plasma_frequency_eV": 1.37, "resistivity_times_mean_free_path_along_best_axis_1e-16_ohm_m2": 32.8, "resistivity_times_mean_free_path_along_worst_axis_1e-16_ohm_m2": 77.5, "spin_polarisation_of_current_percent": -100}, "ground_state": {"method": "r²SCAN", "program": "dft", "energy_above_hull_meV_per_atom": 87, "magnetic_order": "ferromagnetic", "kind_of_order_is_decided_in_this_method": false}, "notes_on_the_results": {"notes": ["The plasma frequency is 1.37 eV along b, 1.05 at 6° from c and 0.81 at 6° from the normal to the bc plane, with a root mean square of 1.10.", "The resistivity times λ is 32.8 × 10⁻¹⁶ Ω m² along b, 46.8 at 2° from c and 77.5 at 2° from the normal to the bc plane, with a harmonic mean of 46.4.", "The mean plasma frequency is 0.01 eV for the majority spin and 1.10 eV for the minority spin, which add in squares. In these sums the two spins have 0.00 and 0.62 states per eV and atom. With one relaxation time, the current's spin polarisation is 100%, in favour of the minority spin.", "The remaining notes are on the crystal's structure and ground state.", "The magnetic order is undecided, since the lowest states are too close to rank with confidence.", "The crystal's carriers and moments are those of holes in its anions' p bands. A functional without exact exchange spreads such holes too far, and so can a hybrid on the same symmetric structure. A real crystal would probably trap them, on single anions or in bonds between two, and not be a magnetic metal."]}, "run_times": {"this_property": ["r²SCAN single point with band energies, 18 runs (20 atoms, 336 k-points, spin-polarised): from 42 s (bands at 84 k-points) to 81 s (bands at 320 k-points) on 16 vCPUs (AMD EPYC), summing to 18 min.", "BoltzTraP2, band interpolation and Boltzmann transport, 4 runs (20 atoms): from 4 s (17 bands, 84 irreducible k-points) to 12 s (18 bands, 1,505 irreducible k-points) on 4 vCPUs (AMD EPYC), summing to 26 s.", "BoltzTraP2, band interpolation and Boltzmann transport (20 atoms, 18 bands, 4,370 irreducible k-points): 53 s on 32 vCPUs (Intel Xeon).", "Together these used 5.4 vCPU-hours."]}}